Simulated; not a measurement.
{"subject": "BAs with Zn on 6.25% of the B sites (2.3×10²¹ cm⁻³)", "series": ["Dopants on 6.25% of the B sites of BAs (2.3×10²¹ cm⁻³)", "Zn on B in BAs"], "host": {"name": "BAs", "space_group": "F-43m", "conventional_vectors_ang": {"a": [4.784, 0.0, 0.0], "b": [0.0, 4.784, 0.0], "c": [0.0, 0.0, 4.784]}, "about": "Its lattice was relaxed beforehand in our DFT code, with r²SCAN.", "conduction_edge_at": "0.80 of the way from Γ to X", "valence_edge_at": "Γ"}, "cell": {"about": "One neutral dopant in a periodic cell with the undoped lattice, so the dopants form an ordered array, all of them substitutional, with no pairs, clusters or compensating defects. It doesn't show whether so much can be dissolved, or how much of it would be active in a real sample. In particular, one neutral dopant can't form a negative DX centre by taking another's electron.", "formula": "B15As16Zn", "nearest_dopants_apart_ang": 8.3, "vectors_ang": [[-4.784, 4.784, 4.784], [4.784, -4.784, 4.784], [4.784, 4.784, -4.784]]}, "structure": {"method": "r²SCAN in VASP 6.6.1 (our patched build), on a k-mesh of 4×4×4, shifted off Γ, with our own optimiser. PBEsol first relaxed 6 starts with no symmetry in a cell of 64 atoms: the dopant on its site, with its neighbours moved out or in, with a bond broken in either of two ways, and shaken. r²SCAN then relaxed the lowest few there, each with the symmetry that it nearly had, and the best once more with no symmetry and a bond stretched. The lowest, and up to three others that might be lower at this concentration, were then relaxed in this cell. A form with less symmetry is taken only if it's lower by about 0.03 eV. In r²SCAN, a dopant whose valence differs from the replaced atom's began with a moment, and unless one is given lost it, or was lower without it. A hybrid's own relaxation, which wasn't run, might trap a carrier that this leaves free.", "site": "B site, beside 4 As", "point_group": "-43m", "keeps_the_site's_symmetry": true, "dopant's_move_ang": 0.0, "bonds_ang": ["As 2.268", "As 2.268", "As 2.268", "As 2.268"], "the_replaced_atom's_bonds_ang": ["As 2.072", "As 2.072", "As 2.072", "As 2.072"], "atoms_near_the_dopant_ang": ["Zn 0.000 0.000 0.000", "As 1.310 -1.310 -1.310", "As -1.310 1.310 -1.310", "As -1.310 -1.310 1.310", "As 1.310 1.310 1.310", "B -0.012 -2.425 2.425", "B -0.012 2.425 -2.425", "B -2.425 -0.012 2.425", "B 2.425 2.425 0.012", "B 2.425 0.012 2.425", "B -2.425 2.425 -0.012", "B 0.012 2.425 2.425", "B 0.012 -2.425 -2.425", "B 2.425 -0.012 -2.425", "B 2.425 -2.425 -0.012", "B -2.425 0.012 -2.425", "B -2.425 -2.425 0.012", "As -1.174 1.174 3.587", "As -1.174 -1.174 -3.587", "As -1.174 -3.587 -1.174", "As -1.174 3.587 1.174", "As 1.174 -3.587 1.174", "As -3.587 -1.174 -1.174", "As 1.174 1.174 -3.587", "As 3.587 1.174 -1.174", "As 3.587 -1.174 1.174", "As 1.174 -1.174 3.587", "As -3.587 1.174 1.174", "As 1.174 3.587 -1.174"]}, "lattice_strain": {"method": "r²SCAN in VASP 6.6.1 (our patched build): the doped cell's stress, less the undoped cell's and corrected for the plane waves' cutoff and the forces left on its atoms, over the host's stiffness. This is the strain that would free the cell, to first order, averaged over the dopant's orientations. It includes the free carriers' own effect. The bands below are at the undoped lattice, and the gap's further change is the undoped host's under this strain, in r²SCAN.", "known_error": "Against measured lattices, for 17 dopants in Si, Ge, diamond, GaAs, GaSb and two oxides, the median error in the strain over the dopants' density was 0.25 Å³, or 9%, with every sign right, which passed our check. In those oxides, Nb's in SrTiO₃ was 1% too large, and Sn's in In₂O₃ 37% too small. It has no layered host.", "mean_linear_strain_percent": 1.06, "linear_strain_over_the_dopants'_density_ang3": 4.64, "gap's_further_change_eV": 0.033}, "bands": {"method": "Each method is a self-consistent run in VASP 6.6.1 (our patched build) on the structure above, with a Gaussian smearing of 0.08 eV and no spin–orbit coupling. Our own script unfolds its orbitals by projecting them on the host's Bloch states. A doped cell's band edge is where most of the weight of the host's edge state has gone, so the dopant's own states may lie in the gap beyond it. Where the dopant splits degenerate states, an edge or valley is the mean of those that fold onto one k-point of the cell. Changes are from the same cell with no dopant, and an edge's own shift is against the mean potential at the cores of the host's atoms beyond the dopant's neighbours. A share on an atom is that of the weight within all the atoms' spheres. Carriers count as free where over half of their orbital (or 35%, if that gives a whole number of them) lies on the host's few states nearest the edge, or nearly all on its nearest dozen, and the edge itself holds some. Two filled orbitals that share one such state evenly count as one. The plane waves reach 430 eV, with the PAW files As_GW, B_GW and Zn_GW. The undoped host's Fermi surface for that many carriers comes from fine k-meshes of its primitive cell, in the same method, at 0 K, and gives the rigid bands' values. The unfolded band's shift and slope at 4 pairs of k-points then give the values with the dopant, and those with the same carriers in a uniform background in its place. Those points lie away from the array's Bragg planes, on HSE06's surface for the nearest of 0.5, 1, 2 or 3 carriers in the cell. An ordered array also slows an orbital just by mixing in the host's states that it folds nearby, as a random alloy wouldn't. So the slope is divided by that which the same mixture of up to 14 of the nearest would have in the rigid bands. The Fermi level and the edges keep the array's repulsion between those states, except among nearly level ones, whose mean is taken. The optical mass is ne²/ε₀ωp², with ωp unscreened, so a measured plasma edge lies lower by about √ε∞. It has no enhancement by phonons. None of these functionals has the carriers' dynamical screening, which narrows a real doped crystal's gap, and only the hybrid has part of their exchange. The array folds host states near the valence edge onto each other, and the dopant's self-consistent potential mixes them. The scattering potential is the root-mean-square matrix element between those that first become nearly level, about 0.52 eV from the edge and 0.93 Å⁻¹ apart, times the cell's volume. Where a second band is nearly level at the same wavevector, the mean includes the element with it too, which may be zero by symmetry. In the Born approximation the rate of scattering between them goes as its square. It isn't a mobility, and says nothing of scattering between other states. It's left out where the dopant mixes them strongly with further levels.", "known_error": "The masses missed our check against measured plasma energies: for 10 pairs of host and dopant, HSE06's median error was 32%, and the meta-GGAs' 19 to 34%. In HSE06, Mo in In₂O₃ got no mass, and counts as a miss. P in Ge was within 1%, Sn in In₂O₃ about 10% too light, C in GaAs 45% too heavy, and Nb in SrTiO₃ 65% too light. Two labs' masses for Al in ZnO themselves differ by a factor of 1.8. The rise of the absorption edge, or of the Fermi level over the valence edge, missed our check: for 10 donors in oxides and GaN, HSE06's was always above the measured one, by a median of 0.24 eV, or 82%, and the meta-GGAs' by 0.23 to 0.29 eV. It had the right order in 39 of the 41 pairs of one lab's samples that differ by over 0.05 eV. The gap's narrowing by carriers missed our check: for Si in β-Ga₂O₃ and Zn in GaAs, HSE06 gave only about 12% of that inferred from measurements, and the meta-GGAs about 5%. In our tests on F in ZnO and Al in Si, a cutoff of 620 eV with finer grids moved the meta-GGAs' change of gap, Fermi level and mass by at most 1%. For Al in 54 atoms of Si, a finer k-mesh moved HSE06's by 3%, 1% and under 1%. The array's shape matters. For 147 dopants in two shapes of cell, scaled to one concentration, r²SCAN's change of gap differed by a median of 0.012 eV (28% of it), and for one in ten by over 0.04 eV, or more than its own size. Between two shapes of cell, for 120 donors and acceptors in r²SCAN, the dopant's effect on the Fermi level differed by a median of 0.006 eV (2% of its depth), and for one in ten by over 0.04 eV (9%). Its effect on the mass differed by under 4% of the mass for nine in ten.", "HSE06, a screened hybrid": {"k_mesh": "3×3×3, through Γ", "spin": "It was run without spin.", "outcome": "Each dopant gives 1 free hole to the host's valence band, or 2.3×10²¹ cm⁻³.", "undoped_gap_eV": 1.825, "gap_change_eV": -0.32, "conduction_edge": {"shift_eV": 0.155, "weight_kept_percent": 95, "on_the_dopant_percent": 3.4}, "valence_edge": {"shift_eV": 0.474, "weight_kept_percent": 82, "on_the_dopant_percent": 7.1, "split_between": [{"shift_eV": -1.291, "weight_percent": 14}, {"shift_eV": 0.474, "weight_percent": 82}]}, "free_holes": {"with_the_dopant": {"fermi_level_below_the_valence_edge_eV": 0.533, "fermi_level_below_the_conduction_edge_eV": 2.039, "optical_mass_in_electron_masses": 0.382, "unscreened_plasma_energy_eV": 2.87}, "undoped_in_a_uniform_background": {"gap_change_eV": -0.035, "fermi_level_below_the_valence_edge_eV": 0.612, "optical_mass_in_electron_masses": 0.371, "unscreened_plasma_energy_eV": 2.91}, "undoped_with_rigid_bands": {"fermi_level_below_the_valence_edge_eV": 0.592, "optical_mass_in_electron_masses": 0.377, "unscreened_plasma_energy_eV": 2.89, "states_at_the_fermi_level_per_eV_cm3": 6.4e+21}}, "band_at_the_fermi_surface": {"slope_over_the_undoped_band's": 0.99, "at_each_pair_of_k_points": [1.0, 1.01, 0.97, 0.97], "with_only_the_seven_nearest_put_down_to_the_array": 0.96, "with_the_array's_own_slowing": 0.86, "weight_kept_percent": 64, "on_the_dopant_percent": 8.8, "mostly_in_its_shell": "p", "on_the_replaced_atom_when_undoped_percent": 2.8}, "scattering_potential_for_holes_eV_ang3": 140.0, "notes": ["The dopant's effect on the Fermi level's depth is uncertain. Against the uniform background it's -0.08 eV by the sampled k-points, but -0.02 eV by the two cells' own k-meshes, of a depth of 0.53 eV.", "The mass with the dopant is rough, and may change much with the cell, since the band keeps only 64% of its weight at the sampled k-points."]}, "r²SCAN, a meta-GGA": {"k_mesh": "6×6×6, shifted off Γ", "spin": "It was run without spin.", "outcome": "Each dopant gives 1 free hole to the host's valence band, or 2.3×10²¹ cm⁻³.", "undoped_gap_eV": 1.368, "gap_change_eV": -0.232, "conduction_edge": {"shift_eV": 0.152, "weight_kept_percent": 94, "on_the_dopant_percent": 3.5}, "valence_edge": {"shift_eV": 0.385, "weight_kept_percent": 82, "on_the_dopant_percent": 7.5, "split_between": [{"shift_eV": -1.282, "weight_percent": 14}, {"shift_eV": 0.385, "weight_percent": 82}]}, "free_holes": {"with_the_dopant": {"fermi_level_below_the_valence_edge_eV": 0.522, "fermi_level_below_the_conduction_edge_eV": 1.658, "optical_mass_in_electron_masses": 0.391, "unscreened_plasma_energy_eV": 2.84}, "undoped_in_a_uniform_background": {"gap_change_eV": 0.038, "fermi_level_below_the_valence_edge_eV": 0.593, "optical_mass_in_electron_masses": 0.378, "unscreened_plasma_energy_eV": 2.89}, "undoped_with_rigid_bands": {"fermi_level_below_the_valence_edge_eV": 0.596, "optical_mass_in_electron_masses": 0.376, "unscreened_plasma_energy_eV": 2.89, "states_at_the_fermi_level_per_eV_cm3": 6.4e+21}, "rigid_bands'_change_with_spin_orbit_coupling": {"fermi_level's_depth_eV": 0.065, "optical_mass_percent": 6}}, "band_at_the_fermi_surface": {"slope_over_the_undoped_band's": 0.96, "at_each_pair_of_k_points": [0.97, 0.99, 0.95, 0.95], "with_only_the_seven_nearest_put_down_to_the_array": 0.94, "with_the_array's_own_slowing": 0.84, "weight_kept_percent": 64, "on_the_dopant_percent": 9.4, "mostly_in_its_shell": "p", "on_the_replaced_atom_when_undoped_percent": 2.8}, "scattering_potential_for_holes_eV_ang3": 130.0, "notes": ["The dopant's effect on the Fermi level's depth is uncertain. Against the uniform background it's -0.07 eV by the sampled k-points, but -0.10 eV by the two cells' own k-meshes, of a depth of 0.52 eV.", "The mass with the dopant is rough, and may change much with the cell, since the band keeps only 64% of its weight at the sampled k-points."]}, "TASK, a meta-GGA made for band gaps": {"k_mesh": "6×6×6, shifted off Γ", "spin": "It was run without spin.", "outcome": "Each dopant gives 1 free hole to the host's valence band, or 2.3×10²¹ cm⁻³.", "undoped_gap_eV": 1.579, "gap_change_eV": -0.227, "conduction_edge": {"shift_eV": 0.171, "weight_kept_percent": 94, "on_the_dopant_percent": 3.3}, "valence_edge": {"shift_eV": 0.398, "weight_kept_percent": 84, "on_the_dopant_percent": 7.2, "split_between": [{"shift_eV": -1.446, "weight_percent": 12}, {"shift_eV": 0.398, "weight_percent": 84}]}, "free_holes": {"with_the_dopant": {"fermi_level_below_the_valence_edge_eV": 0.589, "fermi_level_below_the_conduction_edge_eV": 1.941, "optical_mass_in_electron_masses": 0.354, "unscreened_plasma_energy_eV": 2.98}, "undoped_in_a_uniform_background": {"gap_change_eV": 0.039, "fermi_level_below_the_valence_edge_eV": 0.667, "optical_mass_in_electron_masses": 0.34, "unscreened_plasma_energy_eV": 3.04}, "undoped_with_rigid_bands": {"fermi_level_below_the_valence_edge_eV": 0.669, "optical_mass_in_electron_masses": 0.339, "unscreened_plasma_energy_eV": 3.05, "states_at_the_fermi_level_per_eV_cm3": 5.8e+21}}, "band_at_the_fermi_surface": {"slope_over_the_undoped_band's": 0.96, "at_each_pair_of_k_points": [0.96, 0.98, 0.95, 0.95], "with_only_the_seven_nearest_put_down_to_the_array": 0.93, "with_the_array's_own_slowing": 0.85, "weight_kept_percent": 66, "on_the_dopant_percent": 9.2, "mostly_in_its_shell": "p", "on_the_replaced_atom_when_undoped_percent": 2.6}, "scattering_potential_for_holes_eV_ang3": 140.0, "notes": ["The dopant's effect on the Fermi level's depth is uncertain. Against the uniform background it's -0.08 eV by the sampled k-points, but -0.12 eV by the two cells' own k-meshes, of a depth of 0.59 eV.", "The mass with the dopant is rough, and may change much with the cell, since the band keeps only 66% of its weight at the sampled k-points."]}, "LAK, a meta-GGA made for gaps and bonding": {"k_mesh": "6×6×6, shifted off Γ", "spin": "It was run without spin.", "outcome": "Each dopant gives 1 free hole to the host's valence band, or 2.3×10²¹ cm⁻³.", "undoped_gap_eV": 1.719, "gap_change_eV": -0.272, "conduction_edge": {"shift_eV": 0.156, "weight_kept_percent": 95, "on_the_dopant_percent": 3.4}, "valence_edge": {"shift_eV": 0.428, "weight_kept_percent": 80, "on_the_dopant_percent": 8.3, "split_between": [{"shift_eV": -1.244, "weight_percent": 15}, {"shift_eV": 0.428, "weight_percent": 80}]}, "free_holes": {"with_the_dopant": {"fermi_level_below_the_valence_edge_eV": 0.505, "fermi_level_below_the_conduction_edge_eV": 1.951, "optical_mass_in_electron_masses": 0.402, "unscreened_plasma_energy_eV": 2.8}, "undoped_in_a_uniform_background": {"gap_change_eV": 0.036, "fermi_level_below_the_valence_edge_eV": 0.587, "optical_mass_in_electron_masses": 0.386, "unscreened_plasma_energy_eV": 2.85}, "undoped_with_rigid_bands": {"fermi_level_below_the_valence_edge_eV": 0.59, "optical_mass_in_electron_masses": 0.384, "unscreened_plasma_energy_eV": 2.86, "states_at_the_fermi_level_per_eV_cm3": 6.5e+21}}, "band_at_the_fermi_surface": {"slope_over_the_undoped_band's": 0.96, "at_each_pair_of_k_points": [0.96, 0.99, 0.94, 0.94], "with_only_the_seven_nearest_put_down_to_the_array": 0.93, "with_the_array's_own_slowing": 0.83, "weight_kept_percent": 62, "on_the_dopant_percent": 10.0, "mostly_in_its_shell": "p", "on_the_replaced_atom_when_undoped_percent": 2.8}, "scattering_potential_for_holes_eV_ang3": 140.0, "notes": ["The dopant's effect on the Fermi level's depth is uncertain. Against the uniform background it's -0.08 eV by the sampled k-points, but -0.12 eV by the two cells' own k-meshes, of a depth of 0.50 eV.", "The mass with the dopant is rough, and may change much with the cell, since the band keeps only 62% of its weight at the sampled k-points."]}, "agreement": "The methods agree on the number of free carriers. At the undoped lattice the gap narrows in HSE06, r²SCAN, TASK and LAK. Against the rigid bands', the optical mass changes by no more than 8% in HSE06, r²SCAN, TASK and LAK."}, "run_times": ["PBEsol relaxation of a doped cell in VASP, 6 runs (64 atoms): 122 to 377 s each on 8 vCPUs (AMD EPYC, Intel Xeon).", "r²SCAN relaxation of a doped cell in VASP (64 atoms): 216 s on 16 vCPUs (Intel Xeon).", "r²SCAN relaxation of a doped cell in VASP (64 atoms): 884 s on 32 vCPUs (AMD EPYC).", "r²SCAN relaxation of a doped cell in VASP (32 atoms): 298 s on 8 vCPUs (AMD EPYC).", "r²SCAN bands of the doped cell in VASP (32 atoms): 335 s on 8 vCPUs (AMD EPYC).", "r²SCAN stress of the doped cell in VASP (32 atoms): 421 s on 8 vCPUs (AMD EPYC).", "r²SCAN stress of the undoped cell in VASP (32 atoms): 410 s on 8 vCPUs (AMD EPYC).", "r²SCAN bands of the undoped cell in VASP (32 atoms): 296 s on 8 vCPUs (AMD EPYC).", "r²SCAN bands of the undoped cell with carriers in a uniform background in VASP (32 atoms): 225 s on 8 vCPUs (Intel Xeon).", "TASK bands of the doped cell in VASP (32 atoms): 321 s on 8 vCPUs (AMD EPYC).", "TASK bands of the undoped cell in VASP (32 atoms): 308 s on 8 vCPUs (AMD EPYC).", "TASK bands of the undoped cell with carriers in a uniform background in VASP (32 atoms): 328 s on 8 vCPUs (AMD EPYC).", "LAK bands of the doped cell in VASP (32 atoms): 259 s on 8 vCPUs (Intel Xeon).", "LAK bands of the undoped cell in VASP (32 atoms): 321 s on 8 vCPUs (AMD EPYC).", "LAK bands of the undoped cell with carriers in a uniform background in VASP (32 atoms): 315 s on 8 vCPUs (AMD EPYC).", "HSE06 bands of the doped cell in VASP (32 atoms): 747 s on 32 vCPUs (AMD EPYC).", "HSE06 bands of the undoped cell in VASP (32 atoms): 575 s on 32 vCPUs (AMD EPYC).", "HSE06 bands of the undoped cell with carriers in a uniform background in VASP (32 atoms): 862 s on 32 vCPUs (Intel Xeon)."]}